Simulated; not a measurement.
{"material": "amorphous SiO₂/largely crystalline HfO₂ with an oxide layer of 50% Lu and 50% Pa", "family": "dipole layers between amorphous silica and largely crystalline hafnia", "design": {"dopant": "Lu", "codopant": "Pa", "share": 50}, "added_cations_1e14_per_cm2": {"Lu": 3.63, "Pa": 3.63}, "method": "Learned potentials made this structure. NEP89 quenched the two films, and PET-MAD relaxed them, and then, with every mass set to 25 u, melted the middle of the stack at 5000 K, held it at 3200 K for 4.5 ps, cooled it to 1400 K in 9 ps and then to 100 K, and relaxed it. r²SCAN at 500 eV (PAW, Γ point, dipole correction) then relaxed it for up to 12 steps, towards 0.12 eV/Å. Atoms tagged 0 stayed where the potentials put them, and those tagged 2 moved as one body. The undoped stacks' and crystalline oxides' values were calculated beforehand in the DFT code, with the same PAW files. A threshold shift is the vacuum step of a blank, which is the same stack with a layer of HfO₂, less this stack's.", "check_against_measurements": "This method missed its check: for six elements, differences between mean shifts were 0.32 V off, where 0.25 was allowed and predicting no change gives 0.44. That supports a large change's direction, and not its size. The other quantities are unchecked. No measured shift was compared for Lu. No measured shift was compared for Pa.", "limits": "There is no silicon channel, gate metal or fixed charge, and the layer was put at the interface by hand. The potentials have no explicit long-range electrostatics. PET-MAD's energies favour large dipoles more than r²SCAN's do, so it probably exaggerates differences between layers. The slab's free faces can set its gap. The melt's height is fixed by an assumed volume for each oxide, which the added thickness mostly repeats.", "note": "This is one small glass. Its step scatters from glass to glass by 0.6 to 1.2 V, depending on the layer, so only the mean of many is a prediction. A state's shares are as the DFT code divides it among the atoms, and another division would give other shares.", "zero_of_the_shifts": "The blank only adds HfO₂ to HfO₂, which should shift nothing, yet its vacuum step lies 0.26 ± 0.05 V from that of the stack with no layer, for an unknown cause. So the zero of these shifts is unsure by about that much, and those from the blank were mostly more negative than the measured ones.", "threshold_shift_of_all_cells_V": {"mean": 0.011, "standard_error": 0.061, "cells": 128, "mean_from_the_stack_with_no_layer": 0.276}, "r2SCAN": {"vacuum_step_hafnia_less_silica_eV": -2.103, "slab_gap_eV": 2.828, "highest_filled_state_shares": {"O": 0.91, "Si": 0.03, "Hf": 0.0, "Pa": 0.0, "Lu": 0.05}, "lowest_empty_state_shares": {"O": 0.1, "Si": 0.0, "Hf": 0.01, "Pa": 0.89, "Lu": 0.0}, "threshold_shift_V": 0.827, "largest_force_left_eV_per_angstrom": 0.103, "dopants": {"Lu": {"effective_coordination_number": 5.05, "oxygen_bond_angstrom": 2.165, "share_of_its_oxygens_on_Si": 0.62, "share_of_its_oxygens_on_Hf": 0.38}, "Pa": {"effective_coordination_number": 5.48, "oxygen_bond_angstrom": 2.195, "share_of_its_oxygens_on_Si": 0.36, "share_of_its_oxygens_on_Hf": 0.59}}, "Si_O_Si_bridges": 41, "oxygens_on_one_Si": 16, "O_O_bonds": 0}, "structure_from_the_learned_potentials": {"cell_angstrom": [10.5, 10.5, 30.0], "elements": "O O O O O O Si O Si Si Si O O O O O Si Si Si O O O O O O Si Si Si O O O Si O O O O Si O O O O Si O O O O Si Si O O Si Si O O Si O O O O O Si Si Si Si O O O Si O O O Si O O Hf O O Hf Hf Hf O O O Hf O O O O Hf O O O Hf O O Hf O O O O Hf O Hf O O Hf O O O O O O Hf Hf Hf O Hf Hf O O O Hf Hf O Hf O O O Hf O Hf O O O O O O O O Hf Hf O O Hf O O O O O O O O O Pa Lu O Lu O O Lu Pa O Pa Pa Lu O O O", "tags": "010001100100101110101101100111011110100001101111011100001100000110101010222211121121122122122121222111221222211122111111122211121211212121222211111111111111111111111111", "positions_angstrom": [[2.609, 7.785, 8.522], [3.61, 5.619, 11.998], [5.663, 5.964, 8.739], [4.306, 8.141, 6.574], [8.296, 1.01, 6.411], [0.722, 7.698, 15.908], [8.228, 2.204, 13.352], [8.242, 5.737, 7.734], [5.286, 4.387, 8.673], [0.022, 3.992, 12.404], [10.488, 8.053, 6.688], [6.395, 3.799, 7.664], [3.762, 2.05, 20.676], [2.153, 3.563, 5.954], [5.043, 4.018, 10.251], [0.43, 0.915, 10.762], [2.74, 2.869, 13.908], [8.825, 5.439, 6.248], [1.249, 7.639, 9.351], [3.838, 4.085, 8.011], [3.844, 1.297, 9.681], [1.18, 2.9, 12.867], [0.274, 1.742, 6.244], [7.041, 2.356, 14.473], [6.322, 10.452, 13.611], [6.728, 1.001, 6.741], [0.624, 3.317, 6.488], [3.608, 5.765, 13.667], [7.735, 7.072, 9.979], [7.833, 1.297, 12.056], [6.477, 1.127, 8.369], [5.23, 0.55, 9.382], [9.496, 7.486, 11.834], [5.795, 0.26, 10.895], [7.434, 1.468, 17.004], [6.797, 8.0, 7.758], [0.971, 4.406, 9.574], [1.538, 8.068, 6.17], [9.853, 0.628, 8.438], [2.889, 5.972, 6.499], [6.051, 10.086, 6.317], [1.337, 2.942, 17.01], [2.391, 3.796, 10.251], [4.785, 4.361, 5.594], [7.341, 8.944, 11.913], [1.162, 6.031, 9.71], [2.321, 7.949, 15.599], [10.341, 10.277, 9.823], [9.567, 6.902, 5.95], [10.423, 3.976, 10.736], [6.865, 10.481, 12.062], [8.419, 8.2, 10.941], [9.976, 4.324, 5.918], [4.895, 9.647, 8.639], [7.15, 6.618, 8.551], [6.222, 2.207, 5.757], [5.163, 5.721, 14.131], [1.045, 9.056, 10.147], [7.487, 4.775, 5.485], [0.604, 3.731, 8.043], [3.409, 4.463, 6.477], [5.507, 8.925, 7.32], [6.265, 3.812, 6.043], [3.73, 4.197, 11.208], [2.745, 7.084, 14.24], [0.049, 7.833, 8.34], [5.36, 0.235, 16.118], [2.859, 7.511, 6.939], [8.965, 9.482, 10.108], [9.984, 9.557, 6.339], [9.168, 1.194, 14.247], [9.77, 0.587, 6.832], [8.87, 3.507, 22.501], [1.878, 8.758, 22.508], [7.121, 10.172, 22.986], [3.621, 1.112, 24.515], [4.022, 4.467, 16.622], [6.505, 6.5, 15.368], [2.158, 3.079, 20.41], [5.372, 2.259, 24.089], [2.624, 9.561, 15.362], [2.835, 4.486, 14.214], [3.626, 8.803, 24.466], [7.22, 5.707, 19.044], [0.191, 4.495, 20.667], [1.874, 6.036, 22.698], [7.124, 6.363, 24.51], [5.612, 9.75, 18.723], [7.122, 4.922, 22.985], [1.873, 3.508, 22.504], [9.254, 9.218, 18.569], [5.376, 3.505, 22.502], [3.622, 10.171, 22.99], [7.334, 9.041, 16.602], [8.872, 8.756, 22.504], [5.323, 3.31, 20.392], [0.124, 6.363, 24.513], [5.371, 0.785, 22.701], [7.123, 1.113, 24.511], [7.162, 9.933, 20.801], [9.058, 2.903, 20.455], [3.558, 4.659, 20.716], [8.872, 2.26, 24.086], [3.624, 3.554, 24.46], [8.671, 4.235, 19.008], [1.875, 7.507, 24.09], [1.873, 0.786, 22.7], [0.122, 1.114, 24.513], [3.625, 6.361, 24.511], [3.376, 7.615, 16.822], [5.526, 4.678, 18.821], [0.089, 9.748, 20.874], [0.123, 10.173, 22.989], [3.623, 4.922, 22.984], [5.428, 8.704, 20.412], [4.189, 2.282, 14.768], [5.233, 8.815, 16.896], [10.419, 5.418, 18.841], [3.61, 9.563, 20.876], [6.807, 4.629, 16.247], [6.974, 4.815, 20.888], [5.374, 7.508, 24.086], [1.873, 2.259, 24.088], [0.122, 8.804, 24.464], [9.204, 8.178, 16.753], [5.482, 2.214, 18.49], [8.917, 6.573, 18.036], [8.873, 0.783, 22.698], [8.902, 8.533, 20.395], [5.371, 8.757, 22.502], [7.587, 0.274, 15.469], [0.419, 4.262, 17.244], [5.374, 6.034, 22.696], [10.362, 7.155, 20.28], [7.12, 8.805, 24.461], [8.84, 1.333, 19.209], [7.123, 3.556, 24.462], [2.354, 3.135, 18.332], [0.12, 3.555, 24.46], [0.123, 4.923, 22.986], [8.874, 7.508, 24.089], [8.874, 6.035, 22.698], [1.72, 9.314, 18.669], [6.917, 0.892, 18.999], [1.787, 2.604, 15.41], [3.673, 2.993, 12.307], [0.446, 1.986, 20.366], [9.55, 10.0, 15.948], [8.472, 7.086, 15.082], [7.13, 7.422, 20.108], [0.358, 5.386, 13.064], [1.766, 6.294, 18.774], [0.47, 9.362, 13.637], [1.912, 8.223, 20.252], [4.32, 0.11, 14.318], [4.16, 7.297, 19.623], [10.242, 7.214, 13.686], [9.032, 3.509, 12.917], [2.545, 1.046, 13.412], [0.195, 0.39, 18.897], [0.735, 0.423, 14.765], [5.405, 8.181, 15.048], [5.656, 2.939, 16.302], [3.735, 5.724, 18.173], [2.324, 1.585, 11.142], [7.017, 2.185, 20.605], [5.958, 6.861, 17.389], [0.633, 1.463, 17.113]]}, "structure_after_r2SCAN": {"cell_angstrom": [10.5, 10.5, 30.0], "elements": "O O O O O O Si O Si Si Si O O O O O Si Si Si O O O O O O Si Si Si O O O Si O O O O Si O O O O Si O O O O Si Si O O Si Si O O Si O O O O O Si Si Si Si O O O Si O O O Si O O Hf O O Hf Hf Hf O O O Hf O O O O Hf O O O Hf O O Hf O O O O Hf O Hf O O Hf O O O O O O Hf Hf Hf O Hf Hf O O O Hf Hf O Hf O O O Hf O Hf O O O O O O O O Hf Hf O O Hf O O O O O O O O O Pa Lu O Lu O O Lu Pa O Pa Pa Lu O O O", "tags": "010001100100101110101101100111011110100001101111011100001100000110101010222211121121122122122121222111221222211122111111122211121211212121222211111111111111111111111111", "positions_angstrom": [[2.609, 7.785, 8.522], [3.673, 5.458, 11.874], [5.663, 5.964, 8.739], [4.306, 8.141, 6.574], [8.296, 1.01, 6.411], [0.851, 7.475, 15.668], [8.349, 2.055, 13.219], [8.242, 5.737, 7.734], [5.286, 4.387, 8.673], [0.128, 3.835, 12.297], [10.488, 8.053, 6.688], [6.395, 3.799, 7.664], [3.848, 1.56, 20.278], [2.153, 3.563, 5.954], [5.119, 3.905, 10.208], [0.329, 0.868, 10.801], [2.867, 2.655, 13.724], [8.825, 5.439, 6.248], [1.25, 7.628, 9.348], [3.838, 4.085, 8.011], [3.89, 1.3, 9.641], [1.268, 2.724, 12.72], [0.274, 1.742, 6.244], [7.147, 2.269, 14.308], [6.462, 10.354, 13.483], [6.728, 1.001, 6.741], [0.624, 3.317, 6.488], [3.724, 5.518, 13.522], [7.72, 7.0, 9.993], [7.934, 1.21, 11.891], [6.477, 1.127, 8.369], [5.26, 0.536, 9.362], [9.688, 7.388, 11.61], [5.827, 0.142, 10.86], [7.564, 1.194, 16.731], [6.797, 8.0, 7.758], [1.003, 4.39, 9.538], [1.538, 8.068, 6.17], [9.853, 0.628, 8.438], [2.889, 5.972, 6.499], [6.051, 10.086, 6.317], [1.454, 2.661, 16.729], [2.41, 3.721, 10.184], [4.785, 4.361, 5.594], [7.512, 8.855, 11.895], [1.194, 6.012, 9.702], [2.457, 7.709, 15.389], [10.319, 10.253, 9.792], [9.567, 6.902, 5.95], [10.446, 3.892, 10.657], [6.986, 10.384, 11.931], [8.516, 8.112, 10.848], [9.976, 4.324, 5.918], [4.895, 9.647, 8.639], [7.15, 6.618, 8.551], [6.222, 2.207, 5.757], [5.298, 5.371, 13.946], [1.068, 9.083, 10.11], [7.487, 4.775, 5.485], [0.604, 3.731, 8.043], [3.409, 4.463, 6.477], [5.507, 8.925, 7.32], [6.265, 3.812, 6.043], [3.771, 4.038, 11.098], [2.897, 6.863, 14.041], [0.049, 7.833, 8.34], [5.493, -0.054, 15.884], [2.859, 7.511, 6.939], [8.959, 9.406, 9.982], [9.984, 9.557, 6.339], [9.257, 0.978, 14.075], [9.77, 0.587, 6.832], [9.02, 2.956, 22.134], [2.027, 8.207, 22.141], [7.271, 9.621, 22.62], [3.771, 0.561, 24.148], [4.273, 4.156, 16.293], [6.65, 6.164, 15.143], [2.261, 2.616, 20.076], [5.522, 1.708, 23.722], [2.791, 9.31, 15.161], [2.918, 4.266, 14.089], [3.776, 8.252, 24.1], [7.343, 5.196, 18.506], [0.302, 4.045, 20.331], [2.024, 5.485, 22.332], [7.273, 5.812, 24.144], [5.688, 9.301, 18.441], [7.272, 4.371, 22.618], [2.023, 2.958, 22.137], [9.312, 8.839, 18.294], [5.525, 2.954, 22.136], [3.772, 9.62, 22.623], [7.461, 8.762, 16.371], [9.022, 8.205, 22.138], [5.434, 2.807, 20.032], [0.274, 5.812, 24.146], [5.521, 0.234, 22.334], [7.273, 0.562, 24.144], [7.318, 9.387, 20.451], [9.096, 2.514, 20.072], [3.69, 4.166, 20.392], [9.021, 1.709, 23.719], [3.774, 3.003, 24.094], [8.853, 3.804, 18.561], [2.025, 6.956, 23.724], [2.023, 0.235, 22.333], [0.272, 0.563, 24.146], [3.774, 5.81, 24.144], [3.494, 7.276, 16.584], [5.578, 4.229, 18.513], [0.266, 9.234, 20.509], [0.272, 9.622, 22.622], [3.773, 4.371, 22.618], [5.57, 8.16, 20.059], [4.331, 2.05, 14.568], [5.306, 8.506, 16.576], [10.545, 5.044, 18.541], [3.763, 9.093, 20.537], [7.063, 4.4, 16.286], [7.229, 4.215, 20.462], [5.523, 6.957, 23.72], [2.023, 1.708, 23.722], [0.272, 8.253, 24.097], [9.331, 7.864, 16.479], [5.601, 1.757, 18.174], [9.065, 6.223, 17.716], [9.022, 0.232, 22.332], [8.983, 7.982, 20.042], [5.521, 8.206, 22.135], [7.711, -0.044, 15.25], [0.541, 3.976, 16.867], [5.523, 5.483, 22.329], [10.502, 6.688, 19.948], [7.27, 8.254, 24.094], [8.938, 0.934, 18.846], [7.273, 3.005, 24.096], [2.504, 2.938, 18.002], [0.27, 3.004, 24.093], [0.272, 4.372, 22.619], [9.023, 6.957, 23.723], [9.023, 5.484, 22.332], [1.832, 8.944, 18.319], [7.037, 0.404, 18.667], [1.916, 2.302, 15.171], [3.741, 2.815, 12.174], [0.547, 1.555, 20.01], [9.688, 9.719, 15.716], [8.596, 6.816, 14.822], [7.241, 6.874, 19.707], [0.525, 5.222, 12.934], [1.888, 5.938, 18.452], [0.639, 9.175, 13.417], [2.033, 7.837, 19.908], [4.418, -0.07, 14.08], [4.2, 6.819, 19.388], [10.39, 7.044, 13.479], [9.155, 3.378, 12.859], [2.627, 0.835, 13.213], [0.275, -0.027, 18.586], [0.833, 0.194, 14.571], [5.624, 7.855, 14.768], [5.849, 2.654, 16.105], [3.819, 5.297, 17.891], [2.295, 1.444, 11.032], [7.102, 1.631, 20.279], [6.032, 6.558, 17.127], [0.791, 1.169, 16.88]]}, "run_times": ["melt and quench of 2 cells with the learned potential PET-MAD, 64 runs (168 atoms): 2,762 to 5,632 s each on 4 vCPUs (AMD EPYC, Intel Xeon).", "r²SCAN relaxation, 128 runs (168 atoms): 359 to 2,607 s each on 16 vCPUs (AMD EPYC, Intel Xeon).", "HSE06 single point, 4 runs (168 atoms): 468 to 1,078 s each on 16 vCPUs (AMD EPYC, Intel Xeon)."]}